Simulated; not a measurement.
{"formula": "LiTlPb2I6", "space_group": "R3", "property": "Bader charges", "method": {"name": "r²SCAN+rVV10, with Bader's analysis of the density", "program": "our DFT code", "known_error": "In our tests on over 100 crystals, our DFT code's and VASP's mean charges of an element differed by 0.01 e in the median, and by about 0.3 e at most, in perchlorates, where our DFT code's match a calculation with all the electrons."}, "notes": ["A Bader charge is not an oxidation state: in a salt it's usually smaller, and in an alloy it also counts how the atoms share the space.", "Our own script averages the atoms' charges, and gives any maximum of the density on a bond between two like atoms of a non-metal or metalloid to those atoms.", "The values leave out spin–orbit coupling.", "The remaining notes are on the crystal's structure and ground state.", "Without spin–orbit coupling, the gap in r²SCAN+rVV10 of a halide of Tl or Pb is typically about 10% too narrow.", "With spin–orbit coupling a gap in r²SCAN+rVV10 is usually too narrow, so it needn't be nearer the real one than the gap without."], "values": {"mean_charges_e": {"Li": 0.91, "Tl": 0.58, "Pb": 1.03, "I": -0.59}, "mean_basin_volumes_Å3": {"Li": 4.3, "Tl": 32.6, "Pb": 27.1, "I": 51.6}}, "structure": {"cell": {"a": 7.973, "c": 22.184}, "sites": [["Li", "3a", 0, 0, 0], ["Tl", "3a", 0, 0, 0.4895], ["Pb", "3a", 0, 0, 0.184], ["Pb", "3a", 0, 0, 0.6729], ["I", "9b", 0.0188, 0.3494, 0.5906], ["I", "9b", 0.0458, 0.6893, 0.7492]], "relaxed_in": "r²SCAN+rVV10", "starting_structure": "a calculated one from the Alexandria database"}, "ground_state": {"method": "r²SCAN+rVV10", "program": "our DFT code", "energy_above_hull_meV_per_atom": 49, "magnetic_order": "none"}, "run_times": {"this_property": ["Our DFT code, r²SCAN+rVV10 single point with Bader charges (10 atoms, 100 k-points): 68 s on 4 vCPUs (Intel Xeon)."]}}